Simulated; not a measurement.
{"formula": "Al2GeO", "space_group": "I-42d", "property": "Seebeck coefficient against doping and temperature", "of": {"carriers": "electrons"}, "method": {"name": "Boltzmann equation at a constant relaxation time, on r²SCAN's bands with spin–orbit coupling", "program": "The DFT code and BoltzTraP2 26.3.1", "known_error": "In our tests on six undoped semimetals at 300 K, it had the wrong sign in four, and missed the measured coefficients by 9 to 177 μV/K. In later tests with the DFT code on ScAs and WSi₂, whose bands overlap by over 1 eV, it had the right signs, and missed their small coefficients by up to 7 μV/K. Our only test on a doped crystal whose bands overlap by over 0.1 eV in r²SCAN was Cu₃SbSe₄, which is really a semiconductor, and there it missed measured coefficients by up to 340 μV/K."}, "notes": ["BoltzTraP2 interpolated the bands from 675 k-points that symmetry leaves distinct, and misses further points near the edges by about 1 meV.", "Each mass is that of one parabolic band with as many electrons and the same conductivity or Seebeck coefficient. Those are of the electrons alone, and count the undoped crystal's own among them.", "The values without an axis are for grains of all orientations side by side.", "While one sign of carrier conducts, the coefficient depends on how the relaxation time changes with energy, and not on its length. The second set of values has scattering in proportion to the density of states, which in doped crystals missed measurements by more, nearly always falling short, and sometimes had the wrong sign. Among undoped semimetals it had the measured sign in CoSi, NbP, NbAs, TaAs and ScAs, but on r²SCAN's bands not in Fe₂VAl.", "Doping only moves the Fermi level in the static crystal's bands, which is crude at 10²¹ per cm³. Phonon drag and polarons are left out, and whether the crystal can be so doped or so heated isn't calculated."], "caution": "Some of these results are doubtful; see the notes after them.", "values": {"net_doping_per_cm3": [1e+18, 1e+19, 1e+20, 1e+21], "seebeck_coefficient_microvolt_per_K": {"300 K": [10, 10, 6, -15], "600 K": [16, 15, 7, -32], "900 K": [18, 17, 8, -45]}, "seebeck_coefficient_with_scattering_by_density_of_states_microvolt_per_K": {"300 K": [-6, -6, -13, 12], "600 K": [-17, -18, -23, 13], "900 K": [-19, -19, -22, 6]}, "seebeck_coefficient_by_axis_microvolt_per_K": {"a": {"300 K": [14, 14, 10, -23], "600 K": [20, 20, 12, -42], "900 K": [20, 20, 10, -56]}, "c": {"300 K": [1, 1, -4, 15], "600 K": [2, 1, -5, 8], "900 K": [10, 9, 3, -5]}}, "conductivity_over_relaxation_time_1e18_per_ohm_m_s": {"300 K": [39, 39, 38, 62], "600 K": [42, 42, 41, 62], "900 K": [45, 45, 45, 62]}, "conductivity_over_relaxation_time_by_axis_1e18_per_ohm_m_s": {"a": {"300 K": [44, 43, 41, 73], "600 K": [46, 46, 44, 73], "900 K": [50, 50, 49, 74]}, "c": {"300 K": [31, 31, 31, 39], "600 K": [33, 33, 33, 39], "900 K": [36, 36, 35, 39]}}, "undoped_seebeck_coefficient_microvolt_per_K": {"300 K": 11, "600 K": 16, "900 K": 18}, "undoped_seebeck_coefficient_with_scattering_by_density_of_states_microvolt_per_K": {"300 K": -6, "600 K": -17, "900 K": -19}, "undoped_seebeck_coefficient_by_axis_microvolt_per_K": {"a": {"300 K": 14, "600 K": 20, "900 K": 20}, "c": {"300 K": 1, "600 K": 2, "900 K": 10}}, "undoped_conductivity_over_relaxation_time_1e18_per_ohm_m_s": {"300 K": 39, "600 K": 42, "900 K": 45}, "undoped_conductivity_over_relaxation_time_by_axis_1e18_per_ohm_m_s": {"a": {"300 K": 44, "600 K": 46, "900 K": 50}, "c": {"300 K": 31, "600 K": 33, "900 K": 36}}, "undoped_carriers_of_each_sign_per_cm3": {"300 K": 2e+20, "600 K": 2.3e+20, "900 K": 2.7e+20}, "fermi_level_above_the_conduction_band_bottom_eV": {"300 K": [0.34, 0.34, 0.37, 0.67], "600 K": [0.35, 0.35, 0.38, 0.66], "900 K": [0.35, 0.36, 0.38, 0.65]}, "conductivity_mass_in_electron_masses": {"300 K": [0.25, 0.25, 0.26, 0.46], "600 K": [0.26, 0.26, 0.27, 0.46], "900 K": [0.29, 0.29, 0.3, 0.47]}, "seebeck_mass_in_electron_masses": {"300 K": [0.39, 0.39, 0.4, 0.5], "600 K": [0.4, 0.4, 0.41, 0.55], "900 K": [0.42, 0.42, 0.43, 0.59]}, "highest_power_factor_over_relaxation_time_1e10_W_per_m_K2_s": {"300 K": 1.4, "600 K": 6.1, "900 K": 13}, "doping_at_that_power_factor_per_cm3": {"300 K": 1e+21, "600 K": 1e+21, "900 K": 1e+21}, "seebeck_coefficient_at_that_power_factor_microvolt_per_K": {"300 K": -15, "600 K": -32, "900 K": -45}, "overlap_of_these_bands_eV": 0.48}, "structure": {"cell": {"a": 4.888, "c": 10.532}, "sites": [["Al", "8d", 0.3388, 0.25, 0.125], ["Ge", "4a", 0, 0, 0], ["O", "4b", 0, 0, 0.5]], "relaxed_in": "r²SCAN", "starting_structure": "a guess, made by putting other elements into a known structure and scaling its cell"}, "ground_state": {"method": "r²SCAN", "program": "dft", "energy_above_hull_meV_per_atom": 376, "magnetic_order": "none"}, "notes_on_the_results": {"notes": ["The undoped crystal's own electrons and holes change the coefficient by 10 μV/K or more up to 10²⁰ per cm³ at 300 K, up to 10²⁰ at 600 K and up to 10²⁰ at 900 K, and the second set's often at heavier doping and lower temperature too. Those values, of which some even have their sign reversed, hang on the overlap, and on giving electrons and holes the same relaxation time. r²SCAN can close a real gap. HSE06 gives these bands no gap.", "The bands have an overlap of 0.48 eV, against an overlap of 0.48 eV without spin–orbit coupling. A narrow gap or an overlap can change much with the method, and these results with it.", "Within 0.3 eV of their bottom, the conduction bands have minima at Γ (one valley) and at a point near k = (0, 0, 0.64) (2 valleys, 0.04 eV higher). Here k is in the reciprocal axes of the conventional cell. Valleys with a barrier of under 15 meV between them count as one.", "If the real crystal has a gap, even HSE06 may leave it too narrow or closed, since the structure was relaxed without one, which can move the bonds that set it.", "The undoped values hang on the overlap, and the coefficient above all on the assumption that electrons and holes have the same relaxation time. At 300, 600 and 900 K the two sets disagree even in its sign, so the bands alone don't settle it.", "The highest power factor is sought among the dopings of 10¹⁷ to 10²¹ per cm³ that give the coefficient the carriers' own sign, and leave the Fermi level within 0.5 eV of the overlap. At 300, 600 and 900 K it is still rising at one of those limits. At 300, 600 and 900 K its coefficient is under 100 μV/K in size, so the carriers' own conduction of heat would leave a poor thermoelectric.", "The remaining notes are on the crystal's structure and ground state.", "The crystal's relaxation moved far from the starting structure.", "The ground state's bands, in r²SCAN, touch or overlap only slightly, and that functional can close a real gap."]}, "run_times": {"this_property": ["r²SCAN+SOC single point with band energies, 4 runs (8 atoms, 400 k-points): from 10 s (bands at 38 k-points) to 25 s (bands at 255 k-points) on 16 vCPUs (AMD EPYC), summing to 71 s.", "BoltzTraP2, band interpolation and Boltzmann transport (8 atoms, 12 bands, 675 irreducible k-points): 30 s on 4 vCPUs (AMD EPYC).", "BoltzTraP2, band interpolation and search for valleys (8 atoms, 12 bands, 675 irreducible k-points): 21 s on 4 vCPUs (AMD EPYC).", "Together these used 22 vCPU-minutes."]}}